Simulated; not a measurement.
{"formula": "RbCOF3", "space_group": "P2_1/c", "property": "refractive index and optical absorption", "method": {"name": "r²SCAN by independent particles, moved to HSE06's gap, without excitons, local fields, phonons or spin–orbit coupling", "program": "dft", "known_error": "In our tests on 54 crystals with direct gaps over 1.2 eV, it missed the refractive index measured below the gap by 3% on average, while Abbe numbers were about a quarter too high, and absorption near the edge was often only half the measured."}, "notes": ["The onsets share the error of HSE06's gap. In our tests on 19 crystals other than halides to which it gave over 6 eV, HSE06 missed the measured gap, mostly an edge of absorption, by 0.65 eV on average, and was usually too narrow.", "The remaining notes are on the crystal's structure and ground state.", "The gap of a halide in r²SCAN is typically 25 to 35% too narrow, by our tests."], "values": {"refractive_index_at_long_wavelengths": 1.42, "electronic_permittivity": 2.01, "refractive_index_at_589_nm": 1.42, "refractive_index_at_589_nm_by_polarisation": {"nearly perpendicular to the ab plane": 1.41, "along b": 1.42, "at 5° from a": 1.44}, "birefringence_at_long_wavelengths": 0.028, "birefringence_at_589_nm": 0.029, "abbe_number": 110, "onset_of_direct_absorption_at_1_per_μm_eV": 8.41, "onset_above_band_gap_eV": 0.1, "onset_of_direct_absorption_at_10_per_μm_eV": 10.34, "direct_absorption_at_589_nm_per_μm": 0, "efficiency_of_an_ideal_solar_cell_0.5_μm_thick_by_direct_absorption_percent": 0.0}, "structure": {"cell": {"a": 5.709, "b": 7.339, "c": 8.872, "beta": 90.86}, "sites": [["Rb", "4e", 0.2294, 0.1573, 0.1751], ["C", "4e", 0.2396, 0.7, 0.0746], ["O", "4e", 0.0628, 0.7073, 0.5873], ["F", "4e", 0.2659, 0.6038, 0.9396], ["F", "4e", 0.2769, 0.5634, 0.1852], ["F", "4e", 0.4574, 0.702, 0.5845]], "relaxed_in": "r²SCAN", "starting_structure": "a calculated one from the Materials Project"}, "ground_state": {"method": "r²SCAN", "program": "dft", "energy_above_hull_meV_per_atom": 0, "magnetic_order": "none"}, "notes_on_the_results": {"notes": ["Every transition is moved up by 1.14 eV, which makes the least direct gap 8.32 eV, as in HSE06. That is also its band gap, to within 0.02 eV.", "The transition across r²SCAN's least direct gap, at Γ, is weak: its Kane energy 2|p|²/m is 0.58 eV, as a mean over polarisations. That is summed over the 3 transitions within about 0.03 eV of the lowest. The first transition at that point whose mean Kane energy is 1 eV or more lies 2.12 eV higher.", "Some polarisation reaches 1 per μm at 8.40 eV, and at 8.59 eV all of them do, a spread of 0.19 eV. The first polarisation lies at 13° from c and the last at 8° from a, 86° apart.", "Up to 15 eV, the mean ε₂, smoothed by 0.1 eV, has peaks of 1.2 at 11.3 eV and 2.0 at 13.1 eV."]}, "run_times": {"this_property": ["HSE06 single point with band energies (24 atoms, 16 k-points, bands at 5 k-points): 17 s on 16 vCPUs (AMD EPYC).", "r²SCAN single point with independent-particle optics (24 atoms, 48 k-points, 24-point k-mesh for the optics, 168 bands, k·p interpolation between the k-points): 2.1 min on 4 vCPUs (Intel Xeon).", "r²SCAN single point with independent-particle optics (24 atoms, 48 k-points, 1 k-point for the optics, 57 empty bands): 28 s on 4 vCPUs (AMD EPYC).", "Together these used 15 vCPU-minutes."]}}